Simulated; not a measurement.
{"formula": "Y3Te2S2", "space_group": "C2/m", "property": "plasma frequency and Fermi velocity", "method": {"name": "r²SCAN+rVV10", "program": "The DFT code and BoltzTraP2 26.3.1", "known_error": "In our tests on 28 metals, its plasma frequencies missed the measured ones by 13% in the median and were mostly too high, most of all in the magnets Fe and FeSn, at 1.7 and 2.6 times the measured."}, "notes": ["BoltzTraP2 interpolated the bands from 282 irreducible k-points. The sums over the Fermi surface are at 300 K, without spin–orbit coupling. The plasma frequency is Drude's, unscreened. All electrons are taken to have one mean free path λ, which isn't calculated. Correlations that make electrons heavier are left out."], "values": {"plasma_frequency_eV": 2.9, "rms_fermi_velocity_1e5_m_per_s": 5.89, "resistivity_times_mean_free_path_1e-16_ohm_m2": 35.6, "lowest_plasma_frequency_eV": 2.31, "highest_plasma_frequency_eV": 3.64, "resistivity_times_mean_free_path_along_best_axis_1e-16_ohm_m2": 23.1, "resistivity_times_mean_free_path_along_worst_axis_1e-16_ohm_m2": 53.8}, "structure": {"cell": {"a": 13.263, "b": 4.015, "c": 7.329, "beta": 98.06}, "sites": [["Y", "2a", 0, 0, 0], ["Y", "4i", 0.241, 0, 0.7612], ["Te", "4i", 0.1163, 0, 0.3809], ["S", "4i", 0.3704, 0, 0.0972]], "relaxed_in": "r²SCAN+rVV10", "starting_structure": "a calculated one from the Alexandria database"}, "ground_state": {"method": "r²SCAN+rVV10", "program": "dft", "energy_above_hull_meV_per_atom": 32, "magnetic_order": "none"}, "notes_on_the_results": {"notes": ["The plasma frequency is 3.64 eV along b, 2.58 at 2° from c and 2.31 at 2° from the normal to the bc plane, with a root mean square of 2.90. On their own k-mesh, these sums have 0.26 states per eV and atom at the Fermi level.", "The resistivity times λ is 23.1 × 10⁻¹⁶ Ω m² along b, 44.7 at 2° from c and 53.8 at 2° from the normal to the bc plane, with a harmonic mean of 35.6."]}, "run_times": {"this_property": ["r²SCAN+rVV10 single point with band energies, 3 runs (7 atoms, 270 k-points): from 9 s (bands at 121 k-points) to 13 s (bands at 320 k-points) on 16 vCPUs (AMD EPYC), summing to 33 s.", "BoltzTraP2, band interpolation and Boltzmann transport, 2 runs (7 atoms, 2 bands): 3 s (121 irreducible k-points) and 3 s (282 irreducible k-points) on 4 vCPUs (AMD EPYC).", "Together these used 9.2 vCPU-minutes."]}}